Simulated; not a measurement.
{"formula": "Tl2Ag(CO3)2", "space_group": "C2/m", "property": "a calculation that gave no result", "of": {"calculation": "magnetocrystalline anisotropy", "settings": {"functional": "r2SCAN", "self-consistent": false}}, "method": {"name": "magnetocrystalline anisotropy, for the crystal as relaxed in r²SCAN", "program": "dft"}, "notes": ["The remaining notes are on the crystal's structure and ground state.", "r²SCAN can choose the wrong magnetic order, or give one to a crystal that really has none."], "caution": "The crystal's structure or ground state is in some doubt; see the notes after the results.", "structure": {"cell": {"a": 11.335, "b": 5.207, "c": 6.585, "beta": 118.05}, "sites": [["Tl", "4i", 0.1845, 0, 0.7053], ["Ag", "2a", 0, 0, 0], ["C", "4i", 0.4897, 0, 0.7725], ["O", "4i", 0.3873, 0, 0.1639], ["O", "8j", 0.0803, 0.2893, 0.2638]], "relaxed_in": "r²SCAN", "starting_structure": "a calculated one from the Alexandria database"}, "ground_state": {"method": "r²SCAN", "program": "dft", "energy_above_hull_meV_per_atom": 26, "magnetic_order": "antiferromagnetic"}, "notes_on_the_results": {"notes": ["The anisotropy is not settled, since second variation couldn't be solved, and self-consistent runs alone aren't made for an order of so low a symmetry. The finest k-mesh has 60 points, with a smearing of 0.05 eV.", "The remaining notes are on the crystal's structure and ground state.", "In r²SCAN, a gap as narrow as this crystal's is often half the real one, or less."]}, "run_times": {"this_calculation": ["r²SCAN single point with force-theorem magnetic anisotropy, stopped by an error (22 atoms, 60 k-points, spin-polarised): 58 s on 16 vCPUs (Intel Xeon).", "r²SCAN single point (22 atoms, 60 k-points, spin-polarised): 29 s on 16 vCPUs (Intel Xeon).", "pymatgen, Ewald sums of magnetic dipoles: 1 s on 4 vCPUs (Intel Xeon).", "Together these used 23 vCPU-minutes."]}}